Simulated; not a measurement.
{"formula": "Ba2PdGaAl6", "space_group": "R-3m", "property": "orbital make-up of the electronic states", "method": {"name": "r²SCAN, with Löwdin's projections of the states", "program": "our DFT code", "known_error": "In our tests on 61 crystals, our DFT code and VASP agreed within 0.05 eV on a centre and 1 point on a share nine times in ten, but another choice of orbitals often changes a share by 10 to 60% of itself, and typically moves a centre by 0.1 eV, or by 0.3 for an early metal's d and 0.7 for a metal's p."}, "notes": ["Our DFT code projects the states on free atoms' orbitals, made orthogonal by Löwdin's method, and our own script averages over energy, so counts and shares are approximate.", "A shell's centre is the mean energy of the middle 80% of its filled states, over all its element's atoms, and its marks are the means around their 10% and 90% points. Its count includes its share of the bonds, so a formally empty shell has one too.", "Energies are from the Fermi level, and states are counted down to −12 eV, or −17 for Ba 5p, Ga 4s, Ga 4p and Al 3p. A shell may have gaps between its marks, so its centre is a mean and needn't be a level. Weight in a distant band can pull a mark far out, and the centre too.", "Densities of states are of both spins, and are converged to about 5%, except beside narrow peaks and in dips. Those at the Fermi level are averaged over about 0.1 eV, so beside a steep edge they take in its tail.", "The rest of the states lies in shells that aren't named, such as most elements' outer s, or in no orbital, as between the atoms. Most metals' empty p shells aren't projected on, so their neighbours' counts and shares take in part of that weight.", "The empty d shell of Ba is projected on for the shares, and not for the counts.", "The d shell of Ba is wide enough to take in part of the neighbours' states, so its weight at the Fermi level can be too high.", "These states are calculated without spin–orbit coupling, which would split Ba 5p."], "structure": {"cell": {"a": 6.621, "c": 18.742}, "sites": [["Ba", "6c", 0, 0, 0.2036], ["Pd", "3a", 0, 0, 0], ["Ga", "3b", 0, 0, 0.5], ["Al", "18h", 0.1313, 0.8687, 0.6215]], "relaxed_in": "r²SCAN", "starting_structure": "a calculated one from the Alexandria database"}, "values": {"filled_shells": {"Ba 5p": {"electrons_per_atom": 6.0, "centre_eV": -14.29, "lower_mark_eV": -14.5, "upper_mark_eV": -13.9}, "Pd 4d": {"electrons_per_atom": 9.4, "centre_eV": -4.7, "lower_mark_eV": -5.8, "upper_mark_eV": -3.3}, "Ga 4s": {"electrons_per_atom": 1.1, "centre_eV": -6.42, "lower_mark_eV": -9.2, "upper_mark_eV": -2.4}, "Ga 4p": {"electrons_per_atom": 2.6, "centre_eV": -3.07, "lower_mark_eV": -7.5, "upper_mark_eV": -1.1}, "Al 3p": {"electrons_per_atom": 2.3, "centre_eV": -3.29, "lower_mark_eV": -7.6, "upper_mark_eV": -0.8}}, "states_at_the_fermi_level_per_eV_per_atom": 0.27, "mean_states_per_eV_per_atom_in_ranges_from_the_fermi_level": {"−1.5 to 0 eV": 0.35, "−0.3 to 0 eV": 0.33, "0 to 0.3 eV": 0.29, "0 to 1.5 eV": 0.48}, "shares_at_the_fermi_level_percent": {"Al 3p": 47, "Ba 5d": 25, "Ga 4p": 6, "Pd 4d": 3, "Ga 4s": 2, "the rest": 17}, "states_at_the_fermi_level_per_eV_per_atom_of_its_element": {"Ba 5d": 0.34, "Pd 4d": 0.084, "Ga 4s": 0.048, "Ga 4p": 0.16, "Al 3p": 0.21}}, "ground_state": {"method": "r²SCAN", "program": "our DFT code", "energy_above_hull_meV_per_atom": 80, "magnetic_order": "none"}, "notes_on_the_results": {"notes": ["Within 1.5 eV of the Fermi level the density of states, per eV and atom and averaged over about 0.1 eV, is highest (0.79) at +1.45 eV. Within 1.5 eV of the Fermi level it is lowest (0.23) at −0.75 eV.", "The remaining notes are on the crystal's structure and ground state.", "The crystal's relaxation began in space group C2/m with 10 atoms in the primitive cell, and ended within 0.03 Å of the higher symmetry of space group R-3m."]}, "run_times": {"this_property": ["Our DFT code, r²SCAN single point with density of states, 2 runs (10 atoms, 294 k-points, 1,584-point k-mesh for the density of states): 55 to 63 s each on 16 vCPUs (Intel Xeon).", "Of these, the runs added for the analysis of the shells (methods run: r²SCAN) used 15 vCPU-minutes.", "Of these, the runs added for the analysis of the Fermi level (methods run: r²SCAN) used 17 vCPU-minutes.", "A calculation may also rest on runs that weren't added for it."]}}